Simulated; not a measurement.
{"formula": "C7H15ClN2O4", "space_group": "P1", "property": "orbital make-up of the electronic states", "method": {"name": "r²SCAN+rVV10, with Löwdin's projections of the states", "program": "our DFT code", "known_error": "In our tests on 61 crystals, our DFT code and VASP agreed within 0.05 eV on a centre and 1 point on a share nine times in ten, but another choice of orbitals often changes a share by 10 to 60% of itself, and typically moves a centre by 0.1 eV, or by 0.3 for an early metal's d and 0.7 for a metal's p."}, "notes": ["Our DFT code projects the states on free atoms' orbitals, made orthogonal by Löwdin's method, and our own script averages over energy, so counts and shares are approximate.", "A shell's centre is the mean energy of the middle 80% of its filled states, over all its element's atoms, and its marks are the means around their 10% and 90% points. Its count includes its share of the bonds, so a formally empty shell has one too.", "What a shell has below the lowest energy that is counted, as in the 2s bands of N, O and F, is left out, so its count can be short.", "Energies are from the valence-band top, and states are counted down to −12 eV. A shell may have gaps between its marks, so its centre is a mean and needn't be a level. Weight in a distant band can pull a mark far out, and the centre too.", "The shares of the highest filled and the lowest empty state are means over any states that are degenerate with them. Those within 0.3 eV can differ, since a flatter band nearby can outweigh that state.", "The remaining notes are on the crystal's structure and ground state.", "In a crystal of molecules, the gap in r²SCAN+rVV10 was typically 35 to 45% narrower than by G₀W₀ in our tests."], "caution": "Some of these results are doubtful; see the notes after them.", "values": {"filled_shells": {"C 2p": {"electrons_per_atom": 2.9, "centre_eV": -4.91, "lower_mark_eV": -8.6, "upper_mark_eV": -2.5}, "H 1s": {"electrons_per_atom": 0.7, "centre_eV": -5.21, "lower_mark_eV": -9.5, "upper_mark_eV": -2.5}, "O 2p": {"electrons_per_atom": 4.7, "centre_eV": -3.51, "lower_mark_eV": -8.2, "upper_mark_eV": -1.1}, "N 2p": {"electrons_per_atom": 3.4, "centre_eV": -5.42, "lower_mark_eV": -9.4, "upper_mark_eV": -0.3}, "Cl 3p": {"electrons_per_atom": 1.4, "centre_eV": -8.06, "lower_mark_eV": -8.3, "upper_mark_eV": -6.4}}, "shares_within_0.3_eV_of_the_valence_band_top_percent": {"N 2p": 59, "C 2p": 24, "H 1s": 9, "O 2p": 1, "the rest": 7}, "shares_within_0.3_eV_of_the_conduction_band_bottom_percent": {"H 1s": 40, "C 2p": 8, "O 2p": 7, "N 2p": 1, "the rest": 43}, "shares_of_the_highest_filled_state_percent": {"N 2p": 59, "C 2p": 24, "H 1s": 8, "O 2p": 2, "the rest": 7}, "shares_of_the_lowest_empty_state_percent": {"H 1s": 42, "C 2p": 8, "O 2p": 6, "N 2p": 1, "the rest": 43}}, "structure": {"cell": {"a": 6.666, "b": 8.561, "c": 8.5, "alpha": 78.76, "beta": 84.92, "gamma": 81.86}, "sites": [["C", "1a", 0, 0, 0], ["C", "1a", 0.0147, 0.1749, 0.1984], ["C", "1a", 0.0719, 0.687, 0.7652], ["C", "1a", 0.0692, 0.0207, 0.3166], ["C", "1a", 0.195, 0.6404, 0.6171], ["C", "1a", 0.271, 0.3714, 0.8063], ["C", "1a", 0.3514, 0.492, 0.6665], ["C", "1a", 0.6133, 0.0554, 0.1954], ["C", "1a", 0.704, 0.1779, 0.0612], ["C", "1a", 0.7651, 0.9061, 0.245], ["C", "1a", 0.8973, 0.5229, 0.5536], ["C", "1a", 0.8965, 0.8588, 0.1014], ["C", "1a", 0.9566, 0.3675, 0.6688], ["C", "1a", 0.968, 0.5483, 0.8683], ["H", "1a", 0.0687, 0.2852, 0.6136], ["H", "1a", 0.13, 0.0468, 0.4223], ["H", "1a", 0.155, 0.2296, 0.1658], ["H", "1a", 0.1773, 0.7254, 0.8367], ["H", "1a", 0.1649, 0.977, 0.0042], ["H", "1a", 0.147, 0.5764, 0.4055], ["H", "1a", 0.1859, 0.9407, 0.2636], ["H", "1a", 0.2797, 0.7392, 0.5612], ["H", "1a", 0.3152, 0.3917, 0.9205], ["H", "1a", 0.3226, 0.2476, 0.7949], ["H", "1a", 0.4017, 0.4358, 0.5624], ["H", "1a", 0.4833, 0.5335, 0.705], ["H", "1a", 0.4842, 0.0151, 0.1515], ["H", "1a", 0.5571, 0.1093, 0.3001], ["H", "1a", 0.6522, 0.3002, 0.0782], ["H", "1a", 0.6577, 0.1642, 0.9452], ["H", "1a", 0.6824, 0.807, 0.3027], ["H", "1a", 0.7753, 0.5959, 0.6104], ["H", "1a", 0.8034, 0.5678, 0.8635], ["H", "1a", 0.7945, 0.8182, 0.0285], ["H", "1a", 0.8217, 0.3073, 0.7072], ["H", "1a", 0.834, 0.494, 0.4503], ["H", "1a", 0.8057, 0.9794, 0.4579], ["H", "1a", 0.9077, 0.2604, 0.254], ["H", "1a", 0.9571, 0.7893, 0.7291], ["H", "1a", 0.9587, 0.807, 0.4274], ["H", "1a", 0.9667, 0.0147, 0.8739], ["H", "1a", 1.0016, 0.5319, 0.9943], ["H", "1a", 0.9976, 0.2956, 0.9143], ["H", "1a", 1.0101, 0.757, 0.1418], ["O", "1a", 0.3215, 0.4537, 0.2333], ["O", "1a", 0.3117, 0.0416, 0.635], ["O", "1a", 0.3843, 0.7207, 0.223], ["O", "1a", 0.4701, 0.5971, -0.0049], ["O", "1a", 0.5119, 0.9588, 0.8596], ["O", "1a", 0.5819, 0.8296, 0.634], ["O", "1a", 0.6601, 0.5133, 0.2258], ["O", "1a", 0.6541, 0.0953, 0.6146], ["N", "1a", 0.0447, 0.3916, 0.8179], ["N", "1a", 0.0601, 0.6214, 0.4949], ["N", "1a", 0.8961, 0.9281, 0.3727], ["N", "1a", 0.9275, 0.1549, 0.0504], ["Cl", "1a", 0.4597, 0.5716, 0.1686], ["Cl", "1a", 0.5135, 0.9804, 0.6872]], "relaxed_in": "r²SCAN+rVV10", "starting_structure": "a measured one from the Crystallography Open Database"}, "ground_state": {"method": "r²SCAN+rVV10", "program": "our DFT code", "energy_above_hull_meV_per_atom": 457, "magnetic_order": "none"}, "notes_on_the_results": {"notes": ["The rest of the states lies in shells that aren't named, such as most elements' outer s, or in no orbital, as between the atoms. At the conduction-band bottom it is so large that the named shells are a poor description.", "The remaining notes are on the crystal's structure and ground state.", "The crystal's relaxation moved far from the starting structure.", "Its volume ends 6% smaller than in the measured structure from which it began. The calculation leaves out thermal and zero-point expansion."]}, "run_times": {"this_property": ["Our DFT code, r²SCAN+rVV10 single point with density of states (58 atoms, 36 k-points, 441-point k-mesh for the density of states): 2.9 min on 16 vCPUs (AMD EPYC)."]}}